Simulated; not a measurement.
{"formula": "CrNiIr2", "space_group": "I4/mmm", "property": "magnetic ordering temperature, exchange couplings and magnons", "method": {"name": "r²SCAN linear response, with a classical Monte Carlo", "program": "The DFT code and UppASD 6.0.2"}, "notes": ["The spins are turned slightly, with all the electrons free to relax, and the energy is mapped on E = −Σ J e·e over pairs of unit vectors, so a positive J favours parallel spins.", "The model leaves out anisotropy, which can hold a collinear order against a small gain.", "The Curie–Weiss temperature is much rougher than an ordering temperature, and can have the wrong sign where couplings compete.", "A coupling's neighbours are the number of such pairs that an atom of its first site has, on average.", "The values leave out spin–orbit coupling.", "The remaining notes are on the crystal's structure and ground state.", "r²SCAN puts the magnetic metals Cr, Fe and Co too low in energy beside many of their compounds, so one that has been made can seem unstable, most of all where that element is among its competing phases.", "r²SCAN can give a metal moments that are too large, or that the real one lacks, and can choose the wrong order."], "caution": "Some of these results are doubtful; see the notes after them.", "values": {"curie_temperature_K": null, "mean_field_temperature_K": null, "curie_weiss_temperature_K": 358, "model_keeps_the_order": false, "magnon_bandwidth_meV": null, "mean_spins_by_hirshfeld_partitioning_μB": {"Cr": 2.07}, "chief_couplings": [{"pair": "Cr–Cr", "distance_Å": 3.78, "neighbours": 4, "J_meV": 11.8}, {"pair": "Cr–Cr", "distance_Å": 4.51, "neighbours": 8, "J_meV": -8.2}, {"pair": "Cr–Cr", "distance_Å": 5.34, "neighbours": 4, "J_meV": 19.4}, {"pair": "Cr–Cr", "distance_Å": 6.99, "neighbours": 16, "J_meV": 0.45}, {"pair": "Cr–Cr", "distance_Å": 7.27, "neighbours": 2, "J_meV": 2.8}, {"pair": "Cr–Cr", "distance_Å": 9.02, "neighbours": 8, "J_meV": 1.0}]}, "structure": {"cell": {"a": 3.779, "c": 7.27}, "sites": [["Cr", "2a", 0, 0, 0], ["Ni", "2b", 0, 0, 0.5], ["Ir", "4d", 0, 0.5, 0.25]], "relaxed_in": "r²SCAN", "starting_structure": "a calculated one from the Alexandria database"}, "ground_state": {"method": "r²SCAN", "program": "dft", "energy_above_hull_meV_per_atom": 79, "magnetic_order": "ferrimagnetic", "kind_of_order_is_decided_in_this_method": false}, "notes_on_the_results": {"notes": ["In this calculation it is a metal. The moments on Ni (0.78 μB) and Ir (0.42 μB) count as induced, and not as spins. Induced moments are by Hirshfeld's partitioning. The spins of Cr are given the atoms' own moments, by Hirshfeld's partitioning, since the DFT code's figure for the moment that turns with each is much smaller, or of the other sign. The magnons depend on that choice, and are rough.", "All of one atom's couplings add up to: Cr +92.6 meV. The model fades them out between 12 and 24 Å, and each sum is of the faded ones, though the chief couplings are given whole.", "Cooled in UppASD, the model ends in another collinear order, 48 meV per spin below this order. That gain is 50.8% of the cooled state's energy. In that state the Cr–Cr pairs at 4.51 Å that are parallel in this order have a mean cosine of −1.00, and the Cr–Cr pairs at 6.99 Å that are parallel in this order have a mean cosine of −1.00.", "In a classical Monte Carlo (UppASD) the cooled state orders at 609 K, against 728 K in mean field. Since that state isn't the collinear order that was calculated, neither of its temperatures is given as a value. Couplings from small turns may not hold so far from the calculated order, so they suggest only that turning some spins would lower it.", "The response is on a k-mesh of 2,025 points, with a smearing of 0.1 eV.", "A metal's distant couplings converge slowly. In our test on 142 metals of up to 16 atoms, by the force theorem, a k-mesh 1.5 times as fine, with the couplings faded out by 36 Å, changed the mean-field temperature by a median 1%. It changed those stiffnesses and magnon speeds that we would give as values by a median 3%, and one in ten by over 14%, and it reversed the order's stability against small turns in 9 of the metals.", "The remaining notes are on the crystal's structure and ground state.", "The magnetic order is undecided, since the lowest states are too close to rank with confidence."]}, "run_times": {"this_property": ["r²SCAN single point (4 atoms, 245 k-points, spin-polarised, light settings): 4 s on 4 vCPUs (Intel Xeon).", "r²SCAN single point with exchange couplings (4 atoms, 2,025 k-points, spin-polarised): 8.5 min on 4 vCPUs (Intel Xeon).", "UppASD, classical Heisenberg Monte Carlo temperature scan with the model's ground state (1 spin and 547 couplings per cell, supercells of some thousands of spins): 11 min on 2 vCPUs (AMD EPYC).", "Together these used 56 vCPU-minutes."]}}